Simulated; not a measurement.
{"material": "amorphous SiO₂/largely crystalline HfO₂ with an oxide layer of 75% Dy and 25% Ca", "family": "dipole layers between amorphous silica and largely crystalline hafnia", "design": {"dopant": "Ca", "codopant": "Dy", "share": 75}, "added_cations_1e14_per_cm2": {"Ca": 1.81, "Dy": 5.44}, "method": "Learned potentials made this structure. NEP89 quenched the two films, and PET-MAD relaxed them, and then, with every mass set to 25 u, melted the middle of the stack at 5000 K, held it at 3200 K for 4.5 ps, cooled it to 1400 K in 9 ps and then to 100 K, and relaxed it. r²SCAN in our DFT code at 500 eV (PAW, Γ point, dipole correction) then relaxed it for up to 12 steps, towards 0.12 eV/Å. Atoms tagged 0 stayed where the potentials put them, and those tagged 2 moved as one body. The undoped stacks' and crystalline oxides' values were calculated beforehand in our DFT code, with the same PAW files. A threshold shift is the vacuum step of a blank, which is the same stack with a layer of HfO₂, less this stack's. The learned potential is poor for open 4f shells, so it melted Y in place of Dy, and only the DFT relaxation tells the two apart. There Dy is trivalent, with its 4f electrons held in the core, so their levels are left out of the gap.", "check_against_measurements": "This method missed its check: for six elements, differences between mean shifts were 0.32 V off, where 0.25 was allowed and predicting no change gives 0.44. That supports a large change's direction, and not its size. The other quantities are unchecked. No measured shift was compared for Ca. Measured with Dy alone, in other stacks: about −0.25 V from a 1 nm cap, of which an unknown share reached the interface (Van Elshocht et al., Journal of Vacuum Science and Technology B 27, 209, 2009).", "limits": "There is no silicon channel, gate metal or fixed charge, and the layer was put at the interface by hand. The potentials have no explicit long-range electrostatics. PET-MAD's energies favour large dipoles more than r²SCAN's do, so it probably exaggerates differences between layers. The slab's free faces can set its gap. The melt's height is fixed by an assumed volume for each oxide, which the added thickness mostly repeats.", "note": "This is one small glass. Its step scatters from glass to glass by 0.6 to 1.2 V, depending on the layer, so only the mean of many is a prediction. A state's shares are as our DFT code divides it among the atoms, and another division would give other shares.", "caution": "Some of these results are doubtful; see the notes after them.", "zero_of_the_shifts": "The blank only adds HfO₂ to HfO₂, which should shift nothing, yet its vacuum step lies 0.26 ± 0.05 V from that of the stack with no layer, for an unknown cause. So the zero of these shifts is unsure by about that much, and those from the blank were mostly more negative than the measured ones.", "threshold_shift_of_all_cells_V": {"mean": -0.595, "standard_error": 0.078, "cells": 128, "mean_from_the_stack_with_no_layer": -0.33}, "r2SCAN": {"vacuum_step_hafnia_less_silica_eV": -2.557, "slab_gap_eV": 3.042, "highest_filled_state_shares": {"Si": 0.03, "O": 0.95, "Hf": 0.0, "Dy": 0.01, "Ca": 0.0}, "lowest_empty_state_shares": {"Si": 0.0, "O": 0.42, "Hf": 0.58, "Dy": 0.0, "Ca": 0.0}, "threshold_shift_V": 1.706, "largest_force_left_eV_per_angstrom": 2.124, "dopants": {"Ca": {"effective_coordination_number": 4.67, "oxygen_bond_angstrom": 2.285, "share_of_its_oxygens_on_Si": 0.6, "share_of_its_oxygens_on_Hf": 0.5}, "Dy": {"effective_coordination_number": 5.2, "oxygen_bond_angstrom": 2.257, "share_of_its_oxygens_on_Si": 0.48, "share_of_its_oxygens_on_Hf": 0.48}}, "Si_O_Si_bridges": 39, "oxygens_on_one_Si": 17, "O_O_bonds": 0}, "structure_from_the_learned_potentials": {"cell_angstrom": [10.5, 10.5, 29.0], "elements": "Si O Si O O O O O O Si O O O O Si Si O Si O Si O O O O Si O Si Si O O Si O O Si Si Si O O O Si O Si O O O Si Si Si Si O O O O O O O O O O O Si Si O O Si O O Si O O O O O O O Hf Hf O O Hf O O O Hf O O Hf O Hf O O Hf O Hf O O Hf Hf O O Hf O O Hf O O O O Hf Hf Hf O O O O O Hf O Hf O O O O O O O O Hf Hf O O O Hf Hf Hf O O O O O O Hf Hf O Dy Ca Dy O O O O Ca O O Dy O O Dy O Dy O Dy O", "tags": "0001010000110101000111100111100111110110010100100001100100011101111000111121211111212121212121111122121121212222111221222221121112212212122212221111111111111111111", "positions_angstrom": [[9.522, 5.212, 6.389], [1.116, 10.161, 7.599], [8.882, 2.516, 6.382], [2.07, 9.519, 11.792], [2.77, 6.05, 5.556], [7.965, 3.041, 12.748], [8.828, 3.955, 5.605], [6.67, 3.954, 8.955], [2.35, 8.626, 5.674], [1.227, 9.735, 6.01], [0.454, 0.357, 13.699], [2.676, 6.911, 12.779], [7.623, 1.512, 6.115], [4.472, 5.749, 9.492], [9.323, 7.994, 6.329], [3.376, 4.488, 9.152], [2.025, 3.406, 5.294], [4.542, 7.228, 8.839], [2.175, 1.933, 7.345], [2.548, 9.131, 10.273], [8.775, 1.294, 10.387], [0.583, 1.773, 9.336], [5.402, 8.782, 12.29], [5.944, 7.46, 8.021], [6.15, 8.318, 6.641], [3.472, 4.932, 19.011], [2.807, 7.424, 14.301], [10.278, 7.954, 9.466], [2.666, 0.088, 9.503], [8.635, 5.38, 7.756], [1.447, 2.0, 5.887], [7.054, 9.8, 10.417], [6.153, 2.208, 10.912], [6.74, 9.535, 11.997], [4.099, 3.165, 13.609], [9.974, 2.418, 10.335], [1.71, 0.561, 5.167], [4.238, 3.129, 9.421], [6.844, 6.28, 13.505], [3.375, 7.465, 6.125], [9.518, 6.581, 5.546], [6.707, 2.091, 12.432], [7.717, 8.217, 6.221], [4.369, 7.169, 14.711], [3.365, 7.484, 7.75], [2.111, 4.739, 6.27], [1.22, 9.494, 13.21], [8.258, 4.146, 8.732], [6.875, 0.624, 7.281], [3.033, 4.495, 7.566], [9.944, 7.774, 7.835], [7.067, 0.514, 12.755], [0.144, 2.596, 11.791], [5.924, 9.937, 6.733], [8.842, 2.826, 7.98], [9.652, 9.391, 9.906], [4.935, 7.755, 5.669], [0.576, 4.932, 6.769], [10.242, 9.147, 5.64], [1.404, 8.112, 9.688], [8.401, 10.365, 9.713], [5.763, 2.668, 9.406], [5.98, 1.523, 8.273], [9.809, 6.85, 10.561], [3.714, 5.332, 17.379], [9.221, 3.898, 10.057], [7.997, 8.76, 12.651], [1.67, 0.915, 8.497], [10.326, 1.927, 6.01], [8.086, 10.448, 8.126], [2.112, 4.588, 10.055], [3.981, 8.272, 10.033], [7.765, 1.179, 17.552], [8.547, 8.619, 19.697], [1.473, 4.654, 23.829], [10.32, 5.303, 19.459], [8.478, 6.099, 22.299], [3.07, 2.216, 18.563], [8.651, 0.872, 20.209], [0.085, 5.6, 15.563], [8.808, 1.714, 14.945], [0.086, 1.993, 17.582], [6.721, 2.263, 21.823], [10.268, 2.104, 19.541], [1.466, 2.21, 23.766], [3.202, 6.906, 17.578], [3.222, 3.506, 23.405], [1.386, 6.266, 20.239], [6.723, 3.513, 23.409], [0.856, 3.671, 19.791], [4.976, 9.904, 23.825], [3.925, 3.186, 19.898], [10.22, 7.506, 21.808], [8.129, 9.605, 17.729], [5.875, 3.423, 19.217], [2.604, 0.093, 17.094], [10.447, 9.254, 19.909], [8.901, 2.712, 16.701], [6.726, 10.233, 22.012], [8.479, 9.911, 23.823], [6.889, 1.559, 19.43], [3.226, 4.977, 22.013], [6.54, 10.039, 18.945], [6.409, 8.089, 19.781], [10.223, 10.232, 22.002], [4.465, 8.705, 19.575], [3.221, 2.256, 21.818], [10.26, 4.986, 13.368], [4.976, 0.848, 22.303], [10.226, 8.76, 23.391], [1.474, 0.844, 22.291], [10.215, 2.26, 21.812], [7.796, 9.04, 15.887], [1.116, 0.585, 20.144], [8.396, 5.77, 20.04], [8.474, 2.218, 23.775], [4.976, 6.095, 22.302], [8.601, 3.283, 18.981], [3.227, 8.758, 23.396], [6.736, 7.511, 21.817], [3.23, 7.504, 21.813], [3.228, 10.229, 22.005], [4.97, 4.656, 23.833], [4.942, 1.227, 20.199], [6.958, 7.203, 18.066], [1.476, 7.463, 23.761], [5.199, 6.354, 20.194], [3.237, 7.068, 19.6], [9.799, 2.992, 13.518], [8.486, 7.467, 23.774], [6.725, 4.984, 22.02], [10.123, 9.672, 17.975], [8.474, 0.852, 22.297], [1.475, 6.09, 22.295], [7.0, 5.031, 18.518], [4.969, 2.213, 23.779], [7.847, 4.501, 16.8], [4.981, 7.464, 23.772], [8.475, 4.661, 23.83], [10.225, 4.978, 22.009], [1.669, 6.757, 15.283], [6.731, 8.761, 23.401], [10.221, 3.507, 23.401], [1.477, 9.904, 23.816], [8.906, 6.788, 12.816], [1.616, 8.654, 16.824], [6.777, 6.766, 15.62], [5.48, 2.367, 13.471], [4.078, 4.522, 12.863], [2.322, 9.018, 14.382], [5.343, 5.328, 17.143], [1.191, 5.73, 11.537], [2.998, 2.439, 14.433], [1.758, 8.618, 19.301], [2.123, 2.204, 16.474], [10.488, 8.415, 13.297], [2.835, 4.329, 16.518], [3.194, 10.491, 19.1], [10.472, 3.551, 15.498], [8.897, 10.062, 14.151], [10.47, 5.747, 17.583], [4.908, 6.66, 12.56], [9.003, 6.641, 15.148]]}, "structure_after_r2SCAN": {"cell_angstrom": [10.5, 10.5, 29.0], "elements": "Si O Si O O O O O O Si O O O O Si Si O Si O Si O O O O Si O Si Si O O Si O O Si Si Si O O O Si O Si O O O Si Si Si Si O O O O O O O O O O O Si Si O O Si O O Si O O O O O O O Hf Hf O O Hf O O O Hf O O Hf O Hf O O Hf O Hf O O Hf Hf O O Hf O O Hf O O O O Hf Hf Hf O O O O O Hf O Hf O O O O O O O O Hf Hf O O O Hf Hf Hf O O O O O O Hf Hf O Dy Ca Dy O O O O Ca O O Dy O O Dy O Dy O Dy O", "tags": "0001010000110101000111100111100111110110010100100001100100011101111000111121211111212121212121111122121121212222111221222221121112212212122212221111111111111111111", "positions_angstrom": [[9.522, 5.212, 6.389], [1.116, 10.161, 7.599], [8.882, 2.516, 6.382], [2.309, 9.673, 11.773], [2.77, 6.05, 5.556], [7.862, 3.258, 12.557], [8.828, 3.955, 5.605], [6.67, 3.954, 8.955], [2.35, 8.626, 5.674], [1.227, 9.735, 6.01], [0.932, 0.167, 14.09], [2.919, 6.969, 12.367], [7.623, 1.512, 6.115], [4.42, 5.767, 9.533], [9.323, 7.994, 6.329], [3.342, 4.462, 9.15], [2.025, 3.406, 5.294], [4.542, 7.228, 8.839], [2.175, 1.933, 7.345], [2.654, 9.202, 10.258], [8.704, 1.321, 10.336], [0.556, 1.741, 9.311], [5.533, 8.797, 12.386], [5.944, 7.46, 8.021], [6.15, 8.318, 6.641], [4.07, 4.688, 18.248], [3.063, 7.196, 13.949], [10.328, 8.043, 9.412], [2.735, 0.123, 9.443], [8.635, 5.38, 7.756], [1.447, 2.0, 5.887], [7.013, 9.844, 10.404], [6.049, 2.216, 10.922], [6.782, 9.669, 12.018], [4.137, 3.355, 13.62], [9.94, 2.386, 10.278], [1.71, 0.561, 5.167], [4.224, 3.136, 9.391], [7.034, 6.356, 13.074], [3.375, 7.465, 6.125], [9.518, 6.581, 5.546], [6.641, 2.212, 12.436], [7.717, 8.217, 6.221], [4.604, 6.914, 14.346], [3.365, 7.484, 7.75], [2.111, 4.739, 6.27], [1.537, 9.441, 13.197], [8.258, 4.146, 8.732], [6.875, 0.624, 7.281], [3.033, 4.495, 7.566], [9.944, 7.774, 7.835], [7.078, 0.654, 12.743], [0.087, 2.396, 11.767], [5.924, 9.937, 6.733], [8.842, 2.826, 7.98], [9.662, 9.442, 9.903], [4.935, 7.755, 5.669], [0.576, 4.932, 6.769], [10.242, 9.147, 5.64], [1.451, 8.2, 9.728], [8.373, 10.374, 9.703], [5.74, 2.668, 9.4], [5.98, 1.523, 8.273], [9.847, 6.875, 10.408], [4.339, 5.14, 16.633], [9.249, 3.895, 10.046], [8.148, 8.962, 12.533], [1.67, 0.915, 8.497], [10.326, 1.927, 6.01], [8.086, 10.448, 8.126], [2.026, 4.523, 9.977], [4.073, 8.318, 10.009], [8.317, 1.1, 17.173], [9.05, 8.493, 19.332], [2.069, 4.439, 23.276], [10.831, 4.958, 18.973], [9.074, 5.884, 21.745], [3.662, 1.966, 17.922], [9.271, 0.693, 19.686], [0.121, 5.672, 15.244], [9.028, 1.854, 14.57], [0.672, 1.81, 17.003], [7.317, 2.048, 21.27], [10.988, 1.863, 19.0], [2.062, 1.995, 23.213], [3.645, 6.64, 16.939], [3.818, 3.291, 22.852], [1.978, 5.955, 19.702], [7.319, 3.298, 22.856], [1.61, 3.408, 19.272], [5.572, 9.69, 23.272], [4.431, 2.978, 19.264], [10.816, 7.291, 21.254], [8.588, 9.461, 17.304], [6.47, 3.31, 18.666], [3.112, -0.212, 16.6], [10.964, 9.004, 19.42], [9.42, 2.674, 16.38], [7.322, 10.018, 21.459], [9.075, 9.696, 23.27], [7.461, 1.452, 18.986], [3.822, 4.762, 21.46], [7.047, 9.955, 18.546], [6.924, 8.028, 19.333], [10.819, 10.017, 21.448], [4.958, 8.463, 19.015], [3.817, 2.041, 21.264], [10.341, 5.213, 13.049], [5.572, 0.632, 21.75], [10.822, 8.545, 22.838], [2.07, 0.629, 21.737], [10.811, 2.045, 21.258], [8.048, 9.209, 15.467], [1.76, 0.314, 19.626], [8.94, 5.63, 19.54], [9.07, 2.003, 23.222], [5.572, 5.88, 21.749], [9.476, 3.166, 18.624], [3.824, 8.543, 22.842], [7.332, 7.296, 21.263], [3.826, 7.289, 21.26], [3.824, 10.014, 21.452], [5.566, 4.442, 23.28], [5.49, 1.1, 19.669], [7.497, 7.318, 17.576], [2.072, 7.248, 23.208], [5.825, 6.121, 19.572], [3.746, 6.798, 18.968], [9.707, 3.303, 13.225], [9.082, 7.252, 23.22], [7.321, 4.769, 21.466], [10.6, 9.456, 17.508], [9.07, 0.636, 21.744], [2.071, 5.876, 21.741], [7.4, 5.099, 18.075], [5.565, 1.998, 23.226], [8.484, 4.467, 16.572], [5.577, 7.249, 23.218], [9.071, 4.446, 23.277], [10.821, 4.763, 21.456], [1.889, 6.473, 14.837], [7.327, 8.546, 22.848], [10.818, 3.292, 22.848], [2.073, 9.69, 23.263], [9.045, 6.981, 12.509], [1.954, 8.428, 16.402], [6.857, 7.056, 15.092], [5.542, 2.548, 13.593], [4.236, 4.627, 12.756], [2.633, 8.766, 14.23], [5.964, 5.432, 16.572], [1.301, 5.934, 11.32], [2.909, 2.345, 13.833], [2.278, 8.34, 18.777], [2.604, 1.76, 15.86], [10.723, 8.482, 12.987], [3.883, 3.963, 15.609], [3.757, 10.258, 18.572], [10.699, 3.671, 15.099], [9.225, 10.249, 13.898], [10.991, 5.776, 17.246], [5.105, 6.607, 12.108], [9.065, 6.768, 14.872]]}, "notes_on_the_results": {"known_limit": "Where our DFT code holds a lanthanide's 4f shell in the core, it uses pslibrary's PAW files with an added f projector. That projector was set by agreement with VASP, so a repeat in VASP isn't wholly independent. "}, "run_times": ["melt and quench of 2 cells with the learned potential PET-MAD, 64 runs (163 atoms): 2,611 to 8,496 s each on 4 vCPUs (AMD EPYC, Intel Xeon).", "r²SCAN relaxation in our DFT code, 128 runs (163 atoms): 133 to 1,072 s each on 16 vCPUs (AMD EPYC, Intel Xeon).", "HSE06 single point in our DFT code, 4 runs (163 atoms): 507 to 1,267 s each on 16 vCPUs (AMD EPYC, Intel Xeon)."]}